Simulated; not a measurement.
{"film": "Ir", "face": "Ir(111)", "precursor": "Ir(acac)3", "co_reactants": ["NH3", "H2"], "abbreviations": {"Hacac": "acetylacetone (enol), C5H8O2", "acac": "acetylacetonate, C5H7O2"}, "about": "A calculated cycle of thermal atomic layer deposition (ALD), in growth on one face of the film itself, so it says nothing of nucleation on another material. Its values are calculated, and use a measurement only where they say so. The precursor and the process may never have been tried, and volatility wasn't calculated. * marks an adsorbed species, (g) a gas and (s) a solid. Formulas show which atoms are joined, and no multiple bonds.", "caveat": "In rev-vdW-DF2's tests of this slab with Cl, CO and an adatom, a finer k-mesh than the energies' moved an energy of adsorption by up to 0.02 eV (1.0%), a wider cell (where the site was the same) by 0.05 eV (2.3%), and more held layers by 0.06 eV (2.9%), where the percentages are of those energies' mean size.", "series": ["Thermal ALD on Ir(111) with NH3 and then H2, in which the metal's precursor changes", "Thermal ALD on Ir(111) from Ir(acac)3, in which the co-reactant changes", "Thermal ALD from Ir(acac)3 and NH3 and then H2, in which the film or its face changes"], "conditions": "Ir(acac)3 at 10 Pa for 2 s, then NH3 at 100 Pa for 10 s, then H2 at 100 Pa for 10 s, each followed by 5 s in vacuum.", "method": {"slab": "The slab was cut from the crystal at rev-vdW-DF2's lattice (a = 3.859 Å), and is 11.1 Å thick, with its lowest 67% of atoms held.", "dft": "Plane-wave PAW DFT in our DFT code. Each adsorbed fragment and each step was calculated alone on a slab about 11 to 14 Å wide. Learned potentials proposed poses and paths, and rev-vdW-DF2 gave the structures and the adsorbates' harmonic vibrations. r²SCAN+rVV10, optB88-vdW and RPBE are single points on those. optB88-vdW is close kin to rev-vdW-DF2, so their agreement shows little. RPBE has no dispersion, and can leave a molecule unbound on those structures, which acts as a false barrier to its landing, so its kinetics means little for bulky precursors.", "network": "The steps were listed by rule: the loss of each ligand, the scissions of small fragments, chosen transfers of H and of ligands, and the ways to volatile products. A step outside that list may be faster. A metal complex or silane that any of our cycles doses is taken only in the pose in which it lands, even where a step makes it on the face. Some have a form that is lower by 0.2 to about 2 eV, so such a step can be far too slow. A larger ligand breaks down only by the one or two routes that a rough search with the learned potential PET-MAD found easiest, and takes H in one order. That choice matters: for one Ru precursor, adding other cycles' carbon fragments cut the growth 7 to 600 times, and the precursor's own deposition thousands of times.", "rates": "Harmonic transition-state theory, on the adsorbates' own modes less a saddle's lowest, with those under 50 cm⁻¹ raised to that, and ideal gases with their full entropy. There's no tunnelling, and equivalent paths count once. Diffusion and a molecule's landing in its adsorbed state are assumed to have no barrier. An atom joins or leaves a solid, with no barrier, as a bare adatom. On a flat face a lone one usually lies well above the solid, so the last ligand may leave more easily at a real step or island. A metal atom can also do so with one of the face's O, as at a kink, and in a further run with one halogen. Either can give etching, which may or may not be real. Where DFT's layers of a compound film's own elements, or of Al or Zn, gather into islands, atoms also pass straight between those and the solids, which can speed etching as well as growth, though a step's values are a lone adatom's. Other atoms first have to leave theirs.", "simulation": "Our own mean-field rate equations, with 15 sites a nm² and nothing fitted to measurements, ran from the clean face for up to 100 cycles. Residues can go on building up for thousands, so even a growth that isn't marked as still changing may later fall, or stop. By-products never return, one with a metal, Si or B but no C or H leaves no faster than its vapour pressure in that functional allows (where it isn't also a reactant, and the calculated solids and 100 Pa of O2 can make it up; RPBE's is often many powers of ten above the others', and can give false etching), and the face keeps its structure. In a cycle, residues stay on top and block the face, and a solid that their chemical potentials favour is only noted. The precursor was also run by itself, on the steps that all its cycles on this face share, and once more with its metal's carbides, nitrides, oxides and phosphides free to grow and one atomic layer of the film within reach. Any carbon of its own can also become graphite, with no barrier, in a third such run, and in no other. In those three its own O, and its N except on a nitride, are crowded as its other fragments are. No other solid has a surface of its own, so the model can miss the growth of an oxide that ends a real window. The cycles ended sooner only where they repeated exactly, or were very slow to integrate. Any others are marked as still changing if their deposit varied by over 5% plus 0.005 atoms a nm² in the last 30, unless they swing. A swing's mean can depend on the time steps. Bare foreign adatoms that are under 1e-20 a site name no solid, unless the face also holds islands of them, or bare carbon chains.", "crowding": "A fragment's binding weakens as in DFT's layers of it, or of one with the same two or more atoms other than H, and steeply beyond the densest, which a small cell can make too sharp for a large ligand. Any other, and NH3, is raised by the layer's spreading pressure times its van der Waals footprint, and if it's volatile by at most its binding. Any attraction in DFT's layers is left out, unless single atoms gather into islands. A gas with a calculated vapour pressure counts as volatile above 1e-4 Pa, a sharp switch that can itself start or stop the growth. Only this cycle's own layers lend their curves, so another cycle on this face may crowd the same fragment differently. A molecule that may lie on top of the layer takes almost no room, so one that evaporates slowly can pile up past a layer. A metal complex's saddle is raised as its reactants are, and any other by the mean of its two sides. There are no hydrogen bonds between unlike species, so NH3 and H2O are hindered too much. In 5678 of our rev-vdW-DF2 calculations of a fragment or a saddle in a layer of another, made after this rule was chosen, the mean rise was 0.52 eV, and 0.80 eV by this rule, whose mean error was 0.50 eV (77% of the rises' mean size). 40% of those layers were of O, CO, Cl or F, and 75% on pure metals. A full layer can jam, since a step's products need their whole size in it, which can give a false lack of growth. Growth can be very sensitive to those sizes: making one residue 7% smaller cut one cycle's a hundredfold, and giving fragments that differ only in H their own sizes, in place of one, moved some onsets by over 200 K, in several functionals alike. The model also assumes that H crowds only H, that bare metal atoms crowd only each other, that a co-reactant's own O, N, halogen, Si, B, Al or Zn species crowd only each other (but for O beside a halide or oxide precursor), and that all the rest crowd each other. In DFT's layers those groups do crowd each other. The assumption stands in for a real layer's defects and for reactions on top of it, so the groups' amounts can add up to more than a real face holds. One further run has a single group. Where a layer was calculated in two cells, and its lone fragment binds more strongly in the wider one than in the narrower, that gain is left out, as is any smaller repulsion."}, "checks_against_measurements": ["This model missed our pass mark against published processes (70% of each outcome right, and temperatures within 50 K, better than guessing their median and 75% in order). So did an earlier version, whose cases guided its changes. It ran at its own doses, on flat faces, and is fitted to no case, but wasn't built blind to any. Growth counted, self-limited or not, at any temperature that the paper tried, unless one foreign solid stayed favoured. The figures are rev-vdW-DF2's. Its new cases are too few for a pass. Of 6 processes that grew the metal, it grew it in 3, but all of those are just old cases with one more dose. In 6 that grew an oxide or a nitride, it grew no metal, but nothing else either. For 7 precursors, its temperatures of decomposition were a mean 219 K from the published ones (42% of the absolute temperature; +162 K with its sign), or 120 K (23%; +40 K) if their carbon can become graphite, against 85 K for guessing their median. Many of the published ones are only upper bounds, and one is disputed. On the old cases, which are no test of the changes, it grew the metal in 19 of the 24 that did (RPBE in 4, and rev-vdW-DF2 in 2 if every adsorbate crowds every other), and wrongly in 3 of the 11 that didn't. It was off by 78 K (16%; +58 K) in 18 lowest reported temperatures of growth, against 47 K for guessing, and by 267 K (50%; +255 K) in 8 of decomposition, or 126 K (24%; +37 K) with graphite, against 86 K. Temperatures outside 50 to 650 °C count as those ends, and without graphite 9 of the 15 precursors didn't decompose below 650 °C. Most of the processes that grew the metal burn the ligands of Ru, Rh or Ir, and none confirms the model's growth from a chloride, or of a silicide or an aluminide.", "Against the tabulated enthalpies of 26 whole reactions of 12 precursors (halides, carbonyls and RuO₄), for each molecule of precursor, the mean absolute error was 1.57 eV (47% of the mean size) in rev-vdW-DF2, 1.59 (47%) in r²SCAN+rVV10, 1.94 (57%) in optB88-vdW and 1.76 (52%) in RPBE. Every one was too far uphill in every method, so the methods' spread doesn't show this error. VASP repeated three of them in all but RPBE, and was a further 0.05 to 0.36 eV uphill (2% to 13% of the error). In rev-vdW-DF2, 93 differences between them of over 0.3 eV (5.1 on average) were 15% off, and 95% had the right sign. So rev-vdW-DF2 missed our pass mark (0.5 eV and 15%). For 3 that burn two precursors' ligands, the mean absolute error was 5.53 eV (8.9% of the mean size) in rev-vdW-DF2, 4.46 (7.1%) in r²SCAN+rVV10, 5.67 (9.1%) in optB88-vdW and 4.88 (7.8%) in RPBE. So rev-vdW-DF2 missed our pass mark (the same).", "Against 15 barriers of small molecules on Ru, Rh, Ir and NiAl, derived from measurements (three are those of functionals that match molecular beams, one of them RPBE), the mean absolute error was 0.41 eV (46% of the mean size) in rev-vdW-DF2, 0.50 (55%) in r²SCAN+rVV10, 0.35 (39%) in optB88-vdW and 0.16 (18%) in RPBE. On average rev-vdW-DF2 put the 7 from the gas 0.56 eV (77%) too low, the 5 splittings on the surface 0.29 eV (31%) too low and the 3 recombinations 0.28 eV (22%) too high. In rev-vdW-DF2, 29 differences between them of over 0.2 eV (0.87 on average) were 58% off, and 86% had the right sign. So rev-vdW-DF2 missed our pass mark (0.2 eV and 25%, with differences under 50% off and 85% right in sign). RPBE met it. Trends between faces are barely tested. No measured case had a halogen, a precursor or a large ligand, or was on Mo or a silicide.", "Against 9 binding energies of H, O and small molecules on Ru, Rh and Ir, derived from measurements, the mean absolute error was 0.33 eV (29% of the mean size) in rev-vdW-DF2, 0.49 (43%) in r²SCAN+rVV10, 0.33 (29%) in optB88-vdW and 0.29 (25%) in RPBE. In rev-vdW-DF2, all of them were too strong. RPBE's error is mostly that of NH₃ and two alkanes, which it binds too weakly or not at all. In rev-vdW-DF2, 7 differences between them of over 0.2 eV (0.61 on average) were 25% off, and 100% had the right sign. So rev-vdW-DF2 missed our pass mark (0.2 eV and 25%, with differences under 50% off and 85% right in sign). Trends between faces are barely tested. No measured case had a halogen, a precursor or a large ligand, or was on Mo or a compound."], "this_network": {"fragments": 63, "steps": {"with a saddle": 100, "with an estimated top": 3}, "layers": 17}, "how_steps_are_given": "Each functional's list is the reaction energy and the barrier (electronic, in eV), and log10 of the rate constant per second at 200, 300 and 400 °C. All are for the bare face, and count from reactants that lie apart, so crowding changes them. A rate is the constant times each reactant's coverage, and a landing's is for one site at its dose's pressure. The bonds and the prefactor are rev-vdW-DF2's, and the prefactor goes with the electronic barrier at 300 °C. The lists of fastest steps rank only scissions, chosen transfers and desorption, and not additions or most other reverse steps, which may be faster.", "cycle": {"simulation": "rev-vdW-DF2's at 350 °C", "outcome": "self-limited growth", "its last cycle's balance for each Ir atom, to two figures, without traces but with side reactions, which an endless supply of gas can make huge": "Ir(acac)3(g) + 18 NH3(g) → Ir(s) + 9 HCN(g) + 6 CO(g) + 33 H2(g) + 4.5 N2(g)", "route": "One closed route along that cycle's net flows, for one unit of Ir. Others run beside it, so its net reaction needn't be the balance. On balance this route takes up no H2.", "net": {"reaction": "Ir(acac)3(g) + 9 NH3(g) → Ir(s) + 9 HCN(g) + 6 CO(g) + 39/2 H2(g)", "electronic energy, and free energy at 200, 300 and 400 °C with each gas at 1 bar, in eV": {"rev-vdW-DF2": [28.12, 7.02, 3.63, 0.21], "r²SCAN+rVV10": [31.37, 10.26, 6.88, 3.46], "optB88-vdW": [26.98, 5.88, 2.49, -0.93], "RPBE": [24.9, 3.79, 0.41, -3.01]}, "agreement": "The functionals agree on the sign at 300 °C, where they differ by up to 6.47 eV, or 193% of its mean size.", "by_other_methods": {"about": "Enthalpy at 298 K, partly from measurement. The gases and the solid's free atoms are in each method, in Gaussians, with rev-vdW-DF2's vibrations. The atoms condense by their elements' measured enthalpies of sublimation (CRC Handbook, 2000), and a compound forms from its elements in rev-vdW-DF2. It has no spin–orbit coupling, whose lowering of a heavy atom would put deposition further downhill. No rate or simulation uses it. Against the tabulated enthalpies of 12 reductions of gaseous halides and oxides by H₂, the mean absolute error was 0.46 eV (20% of the mean size) in ωB97M-V, 0.55 (23%) in ωB97M(2) and 0.35 (15%) in CCSD(T). So ωB97M-V missed our pass mark (0.5 eV and 15%). On the 26 reactions by which the slabs' methods were checked, the mean absolute error was 0.72 eV (21% of the mean size) in ωB97M-V, 0.85 (25%) in ωB97M(2) and 0.32 (9.4%) in CCSD(T). On the 3 that burn ligands, the mean absolute error was 1.68 eV (2.7% of the mean size) in ωB97M-V, 1.68 (2.7%) in ωB97M(2) and 0.32 (2.1%) in CCSD(T) (on the 1 that gave a value). No scored case had Rh or Ir.", "enthalpy_at_25_°C_eV": {"ωB97M-V": 22.37, "ωB97M(2)": 21.92}}}, "doses": [{"dose": "Ir(acac)3", "sum": "Ir(acac)3(g) → Ir(s) + 6 CO(g) + 21/2 H2(g) + 9 C*", "steps": [{"step": "Ir(acac)3(g) → Ir(acac)3*", "rev-vdW-DF2": [-2.22, 0.0, 3.6, 3.5, 3.5], "r²SCAN+rVV10": [-3.06, 0.0, 3.6, 3.5, 3.5], "optB88-vdW": [-2.22, 0.0, 3.6, 3.5, 3.5], "RPBE": [1.53, 1.53, -22.2, -19.4, -17.3]}, {"step": "Ir(acac)3* → Ir(CH3C(O)CC(CH3)O)(acac)2* + H*", "rev-vdW-DF2": [-0.91, 0.5, 9.5, 10.2, 10.7], "r²SCAN+rVV10": [-1.14, 0.5, 9.6, 10.3, 10.8], "optB88-vdW": [-0.9, 0.57, 8.8, 9.6, 10.2], "RPBE": [0.07, 0.55, 9.0, 9.8, 10.4], "bonds_at_the_saddle": "C–H 1.54 Å", "log10_prefactor": 14.6}, {"step": "Ir(CH3C(O)CC(CH3)O)(acac)2* → Ir(acac)2* + CH3C(O)CC(CH3)O*", "rev-vdW-DF2": [-0.49, 0.66, 6.4, 7.6, 8.5], "r²SCAN+rVV10": [-0.49, 0.75, 5.4, 6.8, 7.8], "optB88-vdW": [-0.45, 0.67, 6.3, 7.6, 8.4], "RPBE": [-1.0, 0.49, 8.2, 9.1, 9.8], "bonds_at_the_saddle": "Ir–O 3.27 Å", "log10_prefactor": 13.4}, {"step": "Ir(acac)2* → Ir(CH3C(O)CC(CH3)O)(acac)* + H*", "rev-vdW-DF2": [-0.8, 0.57, 8.1, 8.8, 9.3], "r²SCAN+rVV10": [-0.83, 0.56, 8.3, 8.9, 9.4], "optB88-vdW": [-0.54, 0.87, 5.0, 6.2, 7.1], "RPBE": [-0.56, 1.08, 2.8, 4.4, 5.5], "bonds_at_the_saddle": "C–H 1.50 Å", "log10_prefactor": 13.9}, {"step": "Ir(CH3C(O)CC(CH3)O)(acac)* → Ir(acac)* + CH3C(O)CC(CH3)O*", "rev-vdW-DF2": [0.24, 0.96, 4.0, 5.8, 7.1], "r²SCAN+rVV10": [0.2, 0.96, 4.0, 5.8, 7.1], "optB88-vdW": [0.21, 0.89, 4.7, 6.5, 7.6], "RPBE": [-0.28, 0.7, 6.8, 8.2, 9.1], "bonds_at_the_saddle": "Ir–O 2.69 Å", "log10_prefactor": 14.3}, {"step": "Ir(acac)* → Ir(CH3C(O)CC(CH3)O)* + H*", "rev-vdW-DF2": [-0.18, 0.9, 5.1, 6.5, 7.6], "r²SCAN+rVV10": [-0.25, 0.91, 4.9, 6.4, 7.5], "optB88-vdW": [-0.1, 0.95, 4.4, 6.0, 7.2], "RPBE": [0.08, 1.09, 3.0, 4.9, 6.1], "bonds_at_the_saddle": "C–H 1.50 Å", "log10_prefactor": 14.4}, {"step": "Ir(CH3C(O)CC(CH3)O)* → Ir* + CH3C(O)CC(CH3)O*", "rev-vdW-DF2": [0.32, 0.93, 3.7, 5.5, 6.7], "r²SCAN+rVV10": [0.33, 0.97, 3.3, 5.1, 6.4], "optB88-vdW": [0.27, 0.83, 4.8, 6.3, 7.4], "RPBE": [0.18, 0.78, 5.3, 6.7, 7.8], "bonds_at_the_saddle": "Ir–O 2.68 Å", "log10_prefactor": 13.6}, {"step": "CH3C(O)CC(CH3)O* → CH3C(C)O* + CH3CO*", "times": "3", "rev-vdW-DF2": [-0.19, 0.73, 5.0, 6.3, 7.1], "r²SCAN+rVV10": [-0.17, 0.74, 4.9, 6.2, 7.1], "optB88-vdW": [-0.17, 0.83, 4.0, 5.4, 6.4], "RPBE": [-0.48, 0.88, 3.5, 5.0, 6.0], "bonds_at_the_saddle": "C–C 1.90 Å", "log10_prefactor": 12.7}, {"step": "CH3C(C)O* → CH3CO* + C*", "times": "3", "rev-vdW-DF2": [-0.16, 0.63, 5.1, 6.3, 7.0], "r²SCAN+rVV10": [-0.36, 0.52, 6.3, 7.2, 7.8], "optB88-vdW": [-0.11, 0.71, 4.3, 5.6, 6.5], "RPBE": [0.12, 0.95, 1.7, 3.4, 4.6], "bonds_at_the_saddle": "C–C 1.96 Å", "log10_prefactor": 11.8}, {"step": "CH3CO* → CH2CO* + H*", "times": "6", "rev-vdW-DF2": [0.23, 0.95, 3.2, 4.7, 5.8], "r²SCAN+rVV10": [0.11, 0.88, 3.9, 5.4, 6.4], "optB88-vdW": [0.33, 1.08, 1.8, 3.5, 4.8], "RPBE": [0.49, 1.19, 0.6, 2.6, 4.0], "bonds_at_the_saddle": "C–H 1.48 Å", "log10_prefactor": 13.1}, {"step": "CH2CO* → CHCO* + H*", "times": "6", "rev-vdW-DF2": [-0.23, 0.38, 10.8, 11.3, 11.7], "r²SCAN+rVV10": [-0.17, 0.45, 10.1, 10.7, 11.2], "optB88-vdW": [-0.22, 0.42, 10.3, 10.9, 11.4], "RPBE": [-0.35, 0.26, 12.1, 12.4, 12.6], "bonds_at_the_saddle": "C–H 1.43 Å", "log10_prefactor": 14.7}, {"step": "CHCO* → CO* + CH*", "times": "6", "rev-vdW-DF2": [-1.31, 0.41, 9.4, 10.1, 10.6], "r²SCAN+rVV10": [-1.49, 0.37, 9.9, 10.5, 10.9], "optB88-vdW": [-1.3, 0.44, 9.2, 9.9, 10.4], "RPBE": [-1.37, 0.39, 9.6, 10.3, 10.8], "bonds_at_the_saddle": "C–C 1.66 Å", "log10_prefactor": 13.7}, {"step": "CO* → CO(g)", "times": "6", "rev-vdW-DF2": [2.18, 2.18, -6.5, -2.7, 0.0], "r²SCAN+rVV10": [2.43, 2.43, -9.2, -4.8, -1.8], "optB88-vdW": [2.13, 2.13, -6.0, -2.3, 0.4], "RPBE": [1.8, 1.8, -2.5, 0.7, 2.9], "log10_prefactor": 16.5}, {"step": "CH* → C* + H*", "times": "6", "rev-vdW-DF2": [0.47, 1.1, 2.6, 4.5, 5.8], "r²SCAN+rVV10": [0.37, 1.05, 3.2, 4.9, 6.2], "optB88-vdW": [0.5, 1.17, 1.9, 3.9, 5.3], "RPBE": [0.54, 1.17, 1.9, 3.9, 5.3], "bonds_at_the_saddle": "C–H 1.53 Å", "log10_prefactor": 14.2}, {"step": "2 H* → H2*", "times": "21/2", "rev-vdW-DF2": [0.96, 1.01, 4.0, 6.0, 7.3], "r²SCAN+rVV10": [1.18, 1.19, 2.2, 4.4, 6.0], "optB88-vdW": [0.88, 0.95, 4.7, 6.5, 7.8], "RPBE": [0.77, 0.93, 4.9, 6.7, 7.9], "bonds_at_the_saddle": "H–H 0.76 Å", "log10_prefactor": 14.9}, {"step": "H2* → H2(g)", "times": "21/2", "rev-vdW-DF2": [0.05, 0.05, 11.1, 11.0, 11.0], "r²SCAN+rVV10": [0.06, 0.06, 11.0, 10.9, 10.9], "optB88-vdW": [0.06, 0.06, 11.0, 10.9, 10.9], "RPBE": [-0.02, 0.0, 11.8, 11.6, 11.5], "log10_prefactor": 11.4}, {"step": "Ir* → Ir(s)", "reaction_energy_eV": {"rev-vdW-DF2": -1.83, "r²SCAN+rVV10": -1.93, "optB88-vdW": -1.73, "RPBE": -1.72}}]}, {"dose": "NH3", "sum": "9 NH3(g) + 9 C* → 9 HCN(g) + 9 H2(g)", "steps": [{"step": "NH3(g) → NH3*", "times": "9", "rev-vdW-DF2": [-1.3, 0.0, 5.3, 5.2, 5.2], "r²SCAN+rVV10": [-1.48, 0.0, 5.3, 5.2, 5.2], "optB88-vdW": [-1.28, 0.0, 5.3, 5.2, 5.2], "RPBE": [-0.74, 0.0, 5.3, 5.2, 5.2]}, {"step": "NH3* → NH2* + H*", "times": "9", "rev-vdW-DF2": [0.3, 1.32, 0.7, 2.7, 4.2], "r²SCAN+rVV10": [0.25, 1.41, -0.3, 2.0, 3.6], "optB88-vdW": [0.33, 1.33, 0.5, 2.6, 4.1], "RPBE": [0.44, 1.38, 0.0, 2.2, 3.8], "bonds_at_the_saddle": "N–H 1.66 Å", "log10_prefactor": 14.3}, {"step": "NH2* → NH* + H*", "times": "9", "rev-vdW-DF2": [-0.21, 1.04, 3.8, 5.5, 6.6], "r²SCAN+rVV10": [-0.25, 1.05, 3.7, 5.4, 6.6], "optB88-vdW": [-0.19, 1.1, 3.2, 5.0, 6.2], "RPBE": [-0.15, 1.13, 2.9, 4.7, 6.0], "bonds_at_the_saddle": "N–H 1.36 Å", "log10_prefactor": 14.6}, {"step": "NH* → H* + N*", "times": "9", "rev-vdW-DF2": [0.21, 1.19, 2.1, 4.1, 5.5], "r²SCAN+rVV10": [0.14, 1.21, 2.0, 4.0, 5.4], "optB88-vdW": [0.23, 1.24, 1.6, 3.7, 5.1], "RPBE": [0.23, 1.2, 2.1, 4.1, 5.5], "bonds_at_the_saddle": "N–H 1.41 Å", "log10_prefactor": 14.6}, {"step": "C* + N* → CN*", "times": "9", "rev-vdW-DF2": [0.52, 2.03, -7.8, -4.0, -1.4], "r²SCAN+rVV10": [0.6, 2.18, -9.3, -5.3, -2.5], "optB88-vdW": [0.37, 2.03, -7.7, -4.0, -1.4], "RPBE": [0.28, 1.96, -7.0, -3.4, -0.8], "bonds_at_the_saddle": "C–N 1.79 Å", "log10_prefactor": 13.8}, {"step": "CN* + H* → HCN*", "times": "9", "rev-vdW-DF2": [-0.1, 0.95, 2.7, 4.4, 5.6], "r²SCAN+rVV10": [0.01, 1.07, 1.4, 3.3, 4.7], "optB88-vdW": [-0.05, 1.04, 1.8, 3.6, 4.9], "RPBE": [-0.02, 1.02, 2.0, 3.8, 5.1], "bonds_at_the_saddle": "C–H 1.32 Å", "log10_prefactor": 12.8}, {"step": "HCN* → HCN(g)", "times": "9", "rev-vdW-DF2": [1.42, 1.42, 2.4, 5.0, 6.7], "r²SCAN+rVV10": [1.67, 1.67, -0.2, 2.8, 4.9], "optB88-vdW": [1.27, 1.27, 3.9, 6.2, 7.8], "RPBE": [0.67, 0.67, 10.3, 11.5, 12.3], "log10_prefactor": 17.4}, {"step": "2 H* → H2*", "times": "9", "values": "as above"}, {"step": "H2* → H2(g)", "times": "9", "values": "as above"}]}]}, "competing_reactions": {"fastest_steps_of_each_reactant_and_ligand": {"Ir(acac)3*": [{"step": "Ir(acac)3* → Ir(CH3C(O)CC(CH3)O)(acac)2* + H*", "values": "as above"}, {"step": "Ir(acac)3* → Ir(acac)3(g)", "rev-vdW-DF2": [2.22, 2.22, -1.2, 3.0, 5.9], "r²SCAN+rVV10": [3.06, 3.06, -10.1, -4.4, -0.3], "optB88-vdW": [2.22, 2.22, -1.2, 3.0, 5.9], "RPBE": [-1.53, 0.0, 13.0, 13.1, 13.1], "log10_prefactor": 22.5}, {"step": "Ir(acac)3* + H* → Ir(acac)2* + Hacac*", "note": "Its top isn't a converged saddle, but is held where a learned potential's was.", "rev-vdW-DF2": [-0.9, -0.5, 2.1, 3.9], "r²SCAN+rVV10": [-1.02, -0.5, 2.0, 3.8], "optB88-vdW": [-0.87, 1.56, -1.8, 1.0, 2.9], "RPBE": [-0.32, 2.11, -7.6, -3.8, -1.2], "log10_prefactor": 14.7}], "NH3*": [{"step": "NH3* → NH3(g)", "rev-vdW-DF2": [1.3, 1.3, 2.8, 4.9, 6.5], "r²SCAN+rVV10": [1.48, 1.48, 0.9, 3.4, 5.2], "optB88-vdW": [1.28, 1.28, 3.1, 5.2, 6.7], "RPBE": [0.74, 0.74, 8.8, 9.9, 10.7], "log10_prefactor": 16.4}, {"step": "NH3* + O* → NH2* + OH*", "rev-vdW-DF2": [0.56, 1.03, 2.9, 4.5, 5.7], "r²SCAN+rVV10": [0.54, 1.13, 1.8, 3.6, 4.9], "optB88-vdW": [0.59, 1.02, 3.0, 4.6, 5.8], "RPBE": [0.64, 0.96, 3.6, 5.1, 6.2], "bonds_at_the_saddle": "N–H 1.41 Å, H–O 1.12 Å", "log10_prefactor": 13.6}, {"step": "NH3* + NH* → 2 NH2*", "rev-vdW-DF2": [0.52, 1.02, 2.5, 4.2, 5.4], "r²SCAN+rVV10": [0.5, 1.08, 2.0, 3.7, 5.0], "optB88-vdW": [0.53, 1.02, 2.5, 4.2, 5.4], "RPBE": [0.59, 1.04, 2.4, 4.1, 5.3], "bonds_at_the_saddle": "N–H 1.23 Å, H–N 1.35 Å", "log10_prefactor": 13.2}, {"step": "NH3* → NH2* + H*", "values": "as above"}], "H2*": [{"step": "H2* → H2(g)", "values": "as above"}, {"step": "H2* → 2 H*", "rev-vdW-DF2": [-0.96, 0.06, 10.7, 10.8, 10.9], "r²SCAN+rVV10": [-1.18, 0.0, 11.3, 11.3, 11.3], "optB88-vdW": [-0.88, 0.07, 10.6, 10.7, 10.8], "RPBE": [-0.77, 0.16, 9.6, 9.9, 10.1], "bonds_at_the_saddle": "H–H 0.76 Å", "log10_prefactor": 11.3}], "acac*": [{"step": "acac* → CH3C(O)CC(CH3)O* + H*", "rev-vdW-DF2": [-0.39, 0.5, 9.4, 10.2, 10.7], "r²SCAN+rVV10": [-0.48, 0.52, 9.2, 10.0, 10.5], "optB88-vdW": [-0.36, 0.51, 9.2, 10.0, 10.6], "RPBE": [-0.46, 0.32, 11.2, 11.7, 12.0], "bonds_at_the_saddle": "C–H 1.48 Å", "log10_prefactor": 14.5}, {"step": "acac* → CH3C(CH)O* + CH3CO*", "rev-vdW-DF2": [-0.71, 0.39, 9.1, 9.8, 10.3], "r²SCAN+rVV10": [-0.8, 0.41, 9.0, 9.7, 10.2], "optB88-vdW": [-0.7, 0.37, 9.3, 10.0, 10.4], "RPBE": [-0.94, 0.36, 9.5, 10.1, 10.6], "bonds_at_the_saddle": "C–C 2.10 Å", "log10_prefactor": 13.2}, {"step": "acac* + NH3* → Hacac* + NH2*", "rev-vdW-DF2": [0.41, 1.02, 1.4, 3.2, 4.4], "r²SCAN+rVV10": [0.37, 1.02, 1.4, 3.2, 4.4], "optB88-vdW": [0.45, 1.04, 1.2, 3.0, 4.2], "RPBE": [0.58, 1.31, -1.7, 0.6, 2.2], "bonds_at_the_saddle": "N–H 2.09 Å, O–H 1.01 Å", "log10_prefactor": 12.1}]}, "the_precursor_alone": {"about": "One dose and purge of the precursor on the clean face at 400 °C, in rev-vdW-DF2's simulation.", "gases_given_off_less_taken_up_per_nm2": {"H2(g)": 4.9, "CO(g)": 2.9, "Ir(acac)3(g)": -0.48}, "left_on_each_nm2": {"C*": 4.0, "CH*": 0.16}, "one_of_its_routes": "Ir(acac)3(g) → Ir(s) + 6 CO(g) + 21/2 H2(g) + 9 C*", "steps": [{"step": "Ir(acac)3(g) → Ir(acac)3*", "values": "as above"}, {"step": "Ir(acac)3* → Ir(CH3C(O)CC(CH3)O)(acac)2* + H*", "values": "as above"}, {"step": "Ir(CH3C(O)CC(CH3)O)(acac)2* → Ir(acac)2* + CH3C(O)CC(CH3)O*", "values": "as above"}, {"step": "Ir(acac)2* → Ir(CH3C(O)CC(CH3)O)(acac)* + H*", "values": "as above"}, {"step": "Ir(CH3C(O)CC(CH3)O)(acac)* → Ir(acac)* + CH3C(O)CC(CH3)O*", "values": "as above"}, {"step": "Ir(acac)* → Ir(CH3C(O)CC(CH3)O)* + H*", "values": "as above"}, {"step": "Ir(CH3C(O)CC(CH3)O)* → Ir* + CH3C(O)CC(CH3)O*", "values": "as above"}, {"step": "CH3C(O)CC(CH3)O* → CH3C(C)O* + CH3CO*", "times": "3", "values": "as above"}, {"step": "CH3C(C)O* → CH3CO* + C*", "times": "3", "values": "as above"}, {"step": "CH3CO* → CH2CO* + H*", "times": "6", "values": "as above"}, {"step": "CH2CO* → CHCO* + H*", "times": "6", "values": "as above"}, {"step": "CHCO* → CO* + CH*", "times": "6", "values": "as above"}, {"step": "CO* → CO(g)", "times": "6", "values": "as above"}, {"step": "CH* → C* + H*", "times": "6", "values": "as above"}, {"step": "2 H* → H2*", "times": "21/2", "values": "as above"}, {"step": "H2* → H2(g)", "times": "21/2", "values": "as above"}, {"step": "Ir* → Ir(s)", "values": "as above"}]}, "by_thermodynamics": {"about": "Each reactant's most favourable overall reaction by itself or with the film, whatever its rate, among the calculated solids and this network's gases, by rev-vdW-DF2's free energy at 300 °C.", "Ir(acac)3": {"reaction": "Ir(acac)3(g) → Ir(s) + 27/4 C(s) + 3 CO2(g) + 21/4 CH4(g)", "electronic energy, and free energy at 200, 300 and 400 °C with each gas at 1 bar, in eV": {"rev-vdW-DF2": [-4.68, -9.81, -10.78, -11.72], "r²SCAN+rVV10": [-4.52, -9.65, -10.61, -11.55], "optB88-vdW": [-4.56, -9.69, -10.65, -11.59], "RPBE": [-5.51, -10.64, -11.61, -12.55]}, "agreement": "The functionals agree on the sign at 300 °C, where they differ by up to 1.00 eV, or 9% of its mean size."}, "NH3": {"reaction": "NH3(g) → 3/2 H2(g) + 1/2 N2(g)", "electronic energy, and free energy at 200, 300 and 400 °C with each gas at 1 bar, in eV": {"rev-vdW-DF2": [0.84, -0.01, -0.12, -0.24], "r²SCAN+rVV10": [0.99, 0.14, 0.03, -0.09], "optB88-vdW": [0.77, -0.08, -0.19, -0.31], "RPBE": [0.8, -0.05, -0.16, -0.28]}, "agreement": "The functionals disagree on the sign at 300 °C, where they differ by up to 0.22 eV, or 176% of its mean size."}, "H2": "none"}, "decomposition_in_the_gas": {"method": "Single points in Gaussian bases in our DFT code, on PBE0-D3(BJ) structures, for the single steps that a search with the learned potential OrbMol-v2 found likeliest. Saddles have transition-state theory's rates, and bonds that break without one a ceiling, from rejoining at every collision. The rates are for 10 Pa of the vapour in 100 Pa of N2, and are forward ones alone, so less is lost where the products rejoin. Surfaces, chains and routes of several steps aren't counted, and can be far faster. Against 5 measured rates of silanes' and aluminium alkyls' eliminations at high pressure, the rates were off by a mean factor of 18.1 in ωB97M-V, 19.8 in PBE0-D3(BJ) and 86.0 in r²SCAN-D4. As free-energy barriers, in ωB97M-V, 8 differences between them of over 0.2 eV (0.68 on average) were 29% off, and 100% had the right sign. So ωB97M-V missed our pass mark (tenfold, with differences under 50% off and 85% right in sign). No transition metal's rate was checked, nor the slowing at low pressure. These rates aren't in the simulation.", "Ir(acac)3": {"fastest_at_400_°C": "Ir(acac)3 → Ir(acac)2 + acac", "log10 of a ceiling on the calculated channels' forward rate per second at 200, 300 and 400 °C": {"ωB97M-V": [-12.3, -6.2, -2.0], "PBE0-D3(BJ)": [-11.5, -5.6, -1.4], "r²SCAN-D4": [-12.6, -6.5, -2.2], "ωB97M(2)": [-14.3, -7.9, -3.4]}}, "NH3": {"fastest_at_400_°C": "NH3 → NH2 + H", "log10 of a ceiling on the calculated channels' forward rate per second at 200, 300 and 400 °C": {"ωB97M-V": [-38.2, -29.6, -23.6], "PBE0-D3(BJ)": [-36.8, -28.6, -22.7], "r²SCAN-D4": [-36.3, -28.1, -22.3], "ωB97M(2)": [-38.4, -29.8, -23.8], "CCSD(T)": [-37.9, -29.4, -23.5]}}, "H2": {"fastest_at_400_°C": "H2 → 2 H", "log10 of a ceiling on the calculated channels' forward rate per second at 200, 300 and 400 °C": {"ωB97M-V": [-39.8, -31.6, -25.8], "PBE0-D3(BJ)": [-38.0, -30.1, -24.5], "r²SCAN-D4": [-39.4, -31.3, -25.6], "ωB97M(2)": [-39.8, -31.6, -25.8], "CCSD(T)": [-40.2, -31.9, -26.1]}}}}, "simulated_growth": {"about": "Simulated every 25 °C. Growth is the metal's atoms a nm² in the last cycle, and counts from 0.15. It's unlimited, as in chemical vapour deposition, if it's over 30 or if a dose of the precursor by itself still deposits over a quarter as much after 200 to 1,900 s of it, on the shared steps, which lack any traps or routes that this cycle's add. That deposit may then still be changing, by tenfold or more. What one reactant deposits otherwise is named at about that share, and etching is a net loss of the metal. Such rates assume an endless supply of gas. Self-limited growth needn't be saturated, since the cycle may clear the residues that stop a reactant by itself. A window is where growth is self-limited, the metal's share of the deposit is within 9 at.% of the film's, the precursor doesn't go on depositing with its residues, and no foreign solid is named. One is named only if it's favoured at the end of every dose (in unlimited growth, of the precursor's), among the elements and the incomplete set of compounds, nearly all binary, that were calculated. The face also has to hold over one atom a nm² of each of its foreign elements, even if only in whole ligands, so a solid may be favoured within a window too. Of several, the one that gains most for each of its atoms is named, though another may be more stable. All four functionals put every checked deposition from a halide, a carbonyl or RuO4 too far uphill, by about half of its enthalpy's mean size, so a lack of growth, or etching, may be false even where they agree.", "doubt": "The precursor's carbon has no sink in the model's main runs, so any that stays shuts the face, and limits the growth by assumption. A lack of deposition by the precursor alone, or a window's upper end, is therefore no sign that it's stable. In the other limit, if its carbon can also become graphite with no barrier, which may be too easy, the precursor alone first goes on depositing at 225 °C in rev-vdW-DF2. Only bare C atoms and chains become graphite, so any other fragments can jam the face, and delay that by over 100 K.", "rev-vdW-DF2": {"outcomes": {"50 to 150 °C": "no growth of Ir", "175 to 200 °C": "no growth of Ir, with solid C favoured", "225 to 275 °C": "self-limited growth, with solid C favoured", "300 to 650 °C": "self-limited growth"}, "°C": [100, 150, 200, 250, 300, 350, 400], "Ir in a cycle": [0, 0, 0.11, 0.38, 0.52, 0.53, 0.48], "Ir from the precursor alone, with no sink for its carbon": [0, 0, 0, 0, 0, 0, 0], "Ir from the precursor alone, if its residues can form solids, and its carbon graphite, with no barrier": [0, 0, 0.04, 0.46, 3.3, 21, 100], "C left in broken ligands by its first dose": [14, 13, 11, 7.3, 5.6, 4.8, 4.3], "at_200_°C_where_the_cycles_give_no_growth": {"left_on_each_nm2": {"CO*": 5.8, "CH*": 0.08}, "most_limiting_step": "CO* → CO(g), in the dose and purge of NH3. Its barrier on the bare face is 2.18 eV. Made ten times faster both ways, it raises the growth a few cycles later from 0.11 to 0.3, the most of 22 tried that pile up no residue. Over the last 20 of 200 more cycles the mean growth is 0.31 with that haste, and 0.11 without."}}, "r²SCAN+rVV10": {"outcomes": {"50 °C": "no growth of Ir, with solid C favoured", "75 to 200 °C": "no growth of Ir", "225 to 650 °C": "self-limited growth"}, "°C": [100, 150, 200, 250, 300, 350, 400], "Ir in a cycle": [0, 0, 0.036, 0.65, 0.68, 0.83, 0.73], "Ir from the precursor alone, with no sink for its carbon": [0, 0, 0, 0, 0, 0, 0], "Ir from the precursor alone, if its residues can form solids, and its carbon graphite, with no barrier": [0, 0, 0.011, 0.15, 1.3, 10, 66], "earlier_cycles_that_did_grow_where_the_last_doesn't,_if_ten_or_more": {"200 °C": 10}, "C left in broken ligands by its first dose": [14, 14, 11, 8.3, 7.1, 7.4, 6.6], "at_200_°C_where_the_cycles_give_no_growth": {"left_on_each_nm2": {"CO*": 7.9}, "most_limiting_step": "CO* → CO(g), in the dose and purge of NH3. Its barrier on the bare face is 2.43 eV. Made ten times faster both ways, it raises the growth a few cycles later from 0.036 to 0.2, the most of 22 tried that pile up no residue. Over the last 20 of 200 more cycles the mean growth is 0.61 with that haste, and 0.036 without."}}, "optB88-vdW": {"outcomes": {"50 to 175 °C": "no growth of Ir, with solid C favoured", "200 to 300 °C": "self-limited growth, with solid C favoured", "325 to 650 °C": "self-limited growth"}, "°C": [100, 150, 200, 250, 300, 350, 400], "Ir in a cycle": [0, 0.0065, 0.21, 0.45, 0.54, 0.61, 0.47], "Ir from the precursor alone, with no sink for its carbon": [0, 0, 0, 0, 0, 0, 0], "Ir from the precursor alone, if its residues can form solids, and its carbon graphite, with no barrier": [0, 0, 0.055, 0.58, 4.2, 26, 120], "C left in broken ligands by its first dose": [14, 13, 12, 9.1, 7.1, 5.4, 4.2], "at_175_°C_where_the_cycles_give_no_growth": {"left_on_each_nm2": {"CO*": 6.7, "N*": 0.6, "CH*": 0.11}, "most_limiting_step": "CO* → CO(g), in the dose and purge of NH3. Its barrier on the bare face is 2.13 eV. Made ten times faster both ways, it raises the growth a few cycles later from 0.045 to 0.17, the most of 32 tried that pile up no residue. Over the last 20 of 200 more cycles the mean growth is 0.17 with that haste, and 0.045 without."}}, "RPBE": {"outcomes": {"50 to 650 °C": "no growth of Ir"}, "°C": [100, 150, 200, 250, 300, 350, 400], "Ir in a cycle": [0, 0, 0, 0, 0, 0, 0], "Ir from the precursor alone, with no sink for its carbon": [0, 0, 0, 0, 0, 0, 0], "Ir from the precursor alone, if its residues can form solids, and its carbon graphite, with no barrier": [0, 0, 0, 0, 0, 0, 0], "C left in broken ligands by its first dose": [0, 0, 0, 0, 0, 0, 0], "at_400_°C_where_the_cycles_give_no_growth": {"left_on_each_nm2": {}}}, "rev-vdW-DF2, if every adsorbate crowds every other": {"50 to 150 °C": "no growth of Ir, with solid C favoured", "175 to 325 °C": "self-limited growth, with solid C favoured", "350 to 650 °C": "self-limited growth"}}, "one_simulated_cycle": {"about": "Cycle 3 of rev-vdW-DF2's simulation at 350 °C, on each nm². Only the largest amounts are given.", "doses": [{"dose": "Ir(acac)3", "gases_given_off_less_taken_up": {"H2(g)": 5.0, "CO(g)": 3.2, "Ir(acac)3(g)": -0.53}, "left_after_its_purge": {"C*": 3.5, "CH*": 1.1}}, {"dose": "NH3", "gases_given_off_less_taken_up": {"H2(g)": 20, "NH3(g)": -15, "HCN(g)": 4.8, "N2(g)": 2.4}, "left_after_its_purge": {"N*": 5.1}}, {"dose": "H2", "gases_given_off_less_taken_up": {"H2(g)": -7.7, "NH3(g)": 5.1}, "left_after_its_purge": {}}]}, "simulated_window_up_to_400_°C": {"rev-vdW-DF2": "300 to 400 °C", "r²SCAN+rVV10": "225 to 400 °C", "optB88-vdW": "325 to 400 °C", "RPBE": "none", "agreement": "The functionals disagree on whether there is one.", "rev-vdW-DF2, if every adsorbate crowds every other": "350 to 400 °C", "what the precursor's own deposition leaves of each window if its carbon can also become graphite with no barrier": {"rev-vdW-DF2": "none", "r²SCAN+rVV10": "225 to 250 °C", "optB88-vdW": "none"}, "caveat": "Within rev-vdW-DF2's window, a long dose of the precursor by itself favours solid C. It might go on decomposing on that solid, which the model can't show, so a real window may end far lower.", "solids_within_a_cycle": "At 350 °C rev-vdW-DF2 favours solid C after Ir(acac)3, by 0.91 eV an atom. The model keeps such atoms on top, for another dose to remove, so a real film may be less pure, or that solid.", "self-limited growth, without the window's other conditions": {"rev-vdW-DF2": "225 to 400 °C", "r²SCAN+rVV10": "225 to 400 °C", "optB88-vdW": "200 to 400 °C", "RPBE": "none"}}}